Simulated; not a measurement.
{"series": "Ions by the loss of OMe from B(OMe)ₙ, in the gas", "what_changes": "the number of OMe ligands, n", "about": "These values are gathered from the members' own records, and the series may have further members that aren't given here. A pair of members is compared in the methods that have both. The methods disagree on it if two put it in opposite orders, each by more than any stated margin, and it's otherwise too close to tell if one is within that margin. Signs are counted likewise. A percentage is null where the mean size is within the margin. Agreement between methods doesn't show that they're right.", "quantities": [{"quantity": "the threshold at 0 K of dissociative attachment, with the electron on what is lost, in eV", "methods_and_checks": ["A threshold is the least energy that an electron has to bring for the parts at rest, with no barrier or resonance calculated, and a negative one means that the step gives out energy. Single points in PySCF, in a triple-zeta basis with diffuse functions (quadruple zeta for CCSD(T)), on ωB97X-D3(BJ) structures, with a shared spin–orbit shift and, unless the value is vertical, zero-point energy. A member may never have been made. Each ion has the lowest form that any start reached. Other isomers weren't searched for, and may lie lower. Thresholds of attachment aren't checked against measurements."], "members": [{"member": "e⁻ + B(OMe) → B + OCH3⁻", "ωB97M-V": 4.85, "PBE0-D3(BJ)": 4.73, "r²SCAN-D4": 4.66, "B2GP-PLYP-D3(BJ)": 4.72, "CCSD(T)": 4.67}, {"member": "e⁻ + B(OMe)2 → B(OMe) + OCH3⁻", "ωB97M-V": 1.98, "PBE0-D3(BJ)": 2.35, "r²SCAN-D4": 2.38, "B2GP-PLYP-D3(BJ)": 2.18, "CCSD(T)": 2.01}, {"member": "e⁻ + B(OMe)3 → B(OMe)2 + OCH3⁻", "ωB97M-V": 4.33, "PBE0-D3(BJ)": 4.11, "r²SCAN-D4": 4.01, "B2GP-PLYP-D3(BJ)": 4.22, "CCSD(T)": 4.29}], "agreement": {"margin": 0.05, "all methods": {"on_each_member's_sign": {"agree": 3, "disagree": 0}, "on_each_pair's_order": {"agree": 3, "disagree": 0}}, "PBE0-D3(BJ) against ωB97M-V": {"on_each_member's_sign": {"agree": 3, "disagree": 0}, "on_each_pair's_order": {"agree": 3, "disagree": 0}, "mean_difference": 0.01, "mean_absolute_difference_as_percent_of_the_mean_size": 6.4, "mean_absolute_difference_in_changes_between_members_as_percent_of_their_mean_size": 20.6}, "r²SCAN-D4 against ωB97M-V": {"on_each_member's_sign": {"agree": 3, "disagree": 0}, "on_each_pair's_order": {"agree": 3, "disagree": 0}, "mean_difference": -0.0367, "mean_absolute_difference_as_percent_of_the_mean_size": 8.2, "mean_absolute_difference_in_changes_between_members_as_percent_of_their_mean_size": 25.1}, "B2GP-PLYP-D3(BJ) against ωB97M-V": {"on_each_member's_sign": {"agree": 3, "disagree": 0}, "on_each_pair's_order": {"agree": 3, "disagree": 0}, "mean_difference": -0.0133, "mean_absolute_difference_as_percent_of_the_mean_size": 3.9, "mean_absolute_difference_in_changes_between_members_as_percent_of_their_mean_size": 11.5}, "CCSD(T) against ωB97M-V": {"on_each_member's_sign": {"agree": 3, "disagree": 0}, "on_each_pair's_order": {"agree": 3, "disagree": 0}, "mean_difference": -0.0633, "mean_absolute_difference_as_percent_of_the_mean_size": 2.2, "mean_absolute_difference_in_changes_between_members_as_percent_of_their_mean_size": 7.3}}}, {"quantity": "the threshold at 0 K of dissociative ionisation, in eV", "methods_and_checks": ["A threshold is the least energy that an electron has to bring for the parts at rest, with no barrier or resonance calculated, and a negative one means that the step gives out energy. Single points in PySCF, in a triple-zeta basis with diffuse functions (quadruple zeta for CCSD(T)), on ωB97X-D3(BJ) structures, with a shared spin–orbit shift and, unless the value is vertical, zero-point energy. A member may never have been made. Each ion has the lowest form that any start reached. Other isomers weren't searched for, and may lie lower. The check that follows covers only the members that are marked as within it. On 16 measured thresholds of dissociative ionisation (of halomethanes, three hydrides and three carbonyls), ωB97M-V is off by a mean of 0.25 eV (2.1%), which passes the limit of 3% that was set beforehand, as do its trends."], "members": [{"member": "e⁻ + B(OMe) → B⁺ + OCH3 + 2 e⁻", "ωB97M-V": 14.56, "PBE0-D3(BJ)": 14.75, "r²SCAN-D4": 14.81, "B2GP-PLYP-D3(BJ)": 14.68, "CCSD(T)": 14.44}, {"member": "e⁻ + B(OMe)2 → B(OMe)⁺ + OCH3 + 2 e⁻", "ωB97M-V": 12.5, "PBE0-D3(BJ)": 12.54, "r²SCAN-D4": 12.45, "B2GP-PLYP-D3(BJ)": 12.51, "CCSD(T)": 12.6}, {"member": "e⁻ + B(OMe)3 → B(OMe)2⁺ + OCH3 + 2 e⁻", "ωB97M-V": 11.66, "PBE0-D3(BJ)": 11.6, "r²SCAN-D4": 11.59, "B2GP-PLYP-D3(BJ)": 11.65, "CCSD(T)": 11.86}], "agreement": {"margin": 0.05, "all methods": {"on_each_member's_sign": {"agree": 3, "disagree": 0}, "on_each_pair's_order": {"agree": 3, "disagree": 0}}, "PBE0-D3(BJ) against ωB97M-V": {"on_each_member's_sign": {"agree": 3, "disagree": 0}, "on_each_pair's_order": {"agree": 3, "disagree": 0}, "mean_difference": 0.0567, "mean_absolute_difference_as_percent_of_the_mean_size": 0.7, "mean_absolute_difference_in_changes_between_members_as_percent_of_their_mean_size": 8.6}, "r²SCAN-D4 against ωB97M-V": {"on_each_member's_sign": {"agree": 3, "disagree": 0}, "on_each_pair's_order": {"agree": 3, "disagree": 0}, "mean_difference": 0.0433, "mean_absolute_difference_as_percent_of_the_mean_size": 1.0, "mean_absolute_difference_in_changes_between_members_as_percent_of_their_mean_size": 11.0}, "B2GP-PLYP-D3(BJ) against ωB97M-V": {"on_each_member's_sign": {"agree": 3, "disagree": 0}, "on_each_pair's_order": {"agree": 3, "disagree": 0}, "mean_difference": 0.04, "mean_absolute_difference_as_percent_of_the_mean_size": 0.4, "mean_absolute_difference_in_changes_between_members_as_percent_of_their_mean_size": 4.5}, "CCSD(T) against ωB97M-V": {"on_each_member's_sign": {"agree": 3, "disagree": 0}, "on_each_pair's_order": {"agree": 3, "disagree": 0}, "mean_difference": 0.06, "mean_absolute_difference_as_percent_of_the_mean_size": 1.1, "mean_absolute_difference_in_changes_between_members_as_percent_of_their_mean_size": 11.0}}}, {"quantity": "the threshold at 0 K of dissociative attachment, with the electron on what remains, in eV", "methods_and_checks": ["A threshold is the least energy that an electron has to bring for the parts at rest, with no barrier or resonance calculated, and a negative one means that the step gives out energy. Single points in PySCF, in a triple-zeta basis with diffuse functions (quadruple zeta for CCSD(T)), on ωB97X-D3(BJ) structures, with a shared spin–orbit shift and, unless the value is vertical, zero-point energy. A member may never have been made. Each ion has the lowest form that any start reached. Other isomers weren't searched for, and may lie lower. Thresholds of attachment aren't checked against measurements."], "members": [{"member": "e⁻ + B(OMe) → B⁻ + OCH3", "ωB97M-V": 5.99, "PBE0-D3(BJ)": 5.64, "r²SCAN-D4": 5.47, "B2GP-PLYP-D3(BJ)": 6.0, "CCSD(T)": 5.95}, {"member": "e⁻ + B(OMe)3 → B(OMe)2⁻ + OCH3", "ωB97M-V": 5.25, "PBE0-D3(BJ)": 5.17, "r²SCAN-D4": 5.13, "B2GP-PLYP-D3(BJ)": 5.38, "CCSD(T)": 5.31}], "agreement": {"margin": 0.05, "all methods": {"on_each_member's_sign": {"agree": 2, "disagree": 0}, "on_each_pair's_order": {"agree": 1, "disagree": 0}}, "PBE0-D3(BJ) against ωB97M-V": {"on_each_member's_sign": {"agree": 2, "disagree": 0}, "on_each_pair's_order": {"agree": 1, "disagree": 0}, "mean_difference": -0.215, "mean_absolute_difference_as_percent_of_the_mean_size": 3.8, "mean_absolute_difference_in_changes_between_members_as_percent_of_their_mean_size": 36.5}, "r²SCAN-D4 against ωB97M-V": {"on_each_member's_sign": {"agree": 2, "disagree": 0}, "on_each_pair's_order": {"agree": 1, "disagree": 0}, "mean_difference": -0.32, "mean_absolute_difference_as_percent_of_the_mean_size": 5.7, "mean_absolute_difference_in_changes_between_members_as_percent_of_their_mean_size": 54.1}, "B2GP-PLYP-D3(BJ) against ωB97M-V": {"on_each_member's_sign": {"agree": 2, "disagree": 0}, "on_each_pair's_order": {"agree": 1, "disagree": 0}, "mean_difference": 0.07, "mean_absolute_difference_as_percent_of_the_mean_size": 1.2, "mean_absolute_difference_in_changes_between_members_as_percent_of_their_mean_size": 16.2}, "CCSD(T) against ωB97M-V": {"on_each_member's_sign": {"agree": 2, "disagree": 0}, "on_each_pair's_order": {"agree": 1, "disagree": 0}, "mean_difference": 0.01, "mean_absolute_difference_as_percent_of_the_mean_size": 0.9, "mean_absolute_difference_in_changes_between_members_as_percent_of_their_mean_size": 13.5}}}]}